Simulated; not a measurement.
{"material": "amorphous Al₀.₇Ca₀.₃O₁.₃₅ on 4H-SiC", "family": "amorphous insulators on GaN and silicon carbide", "design": {"channel": "4H-SiC", "host": "Al", "guest": "Ca", "share": 0.3, "nitrogen": 0}, "what": "one cell of amorphous Al₀.₇Ca₀.₃O₁.₃₅", "formula": "Al36Ca15O69", "method": "Quenched from the melt with the learned potential PET-MAD, which also gave the vibrations, and relaxed with its cell in r²SCAN (our DFT code). The gap with vibrations is from one snapshot, so its difference from the gap at rest is noisy. A gap is at Γ. It passes over one filled level for every 20 anions, and up to as many empty ones that are spread over fewer than ten atoms. Our DFT code is version 0.2.0, and VASP is version 6.6.1, in our patched build r10. PET-MAD gives forces in two ways, as the gradient of its energy and by a quicker direct prediction, which needn't agree with it. This cell was quenched with the gradient, and the glasses in the method's own check against measurements with the direct forces. The optical permittivity is from r²SCAN in VASP.", "check_against_measurements": {"summary": "Barriers for holes were compared with 18 photoemission values from three groups, mostly of simple oxides on GaN. A change of insulator within one group's values was 0.63 eV off, against 1.03 eV for predicting no change, but among the metal oxides alone it was hardly better than predicting no change. Barriers for electrons failed the same check (1.6 eV off, no better than no change), and oxynitrides, the interface's own dipole and the other properties are unchecked.", "properties": {"barrier for holes": {"bar": "missed, with an error in a change of 0.63 eV, where 0.5 was allowed and predicting no change gives 1.03", "least_change_taken_as_resolved": "0.65 eV"}}, "failed": {"barrier for electrons": "an error in a change of 1.63 eV, against a bar of 0.50 and 1.60 for predicting no change"}}, "known_limit": "Against 12 measured cases on GaN and SiC, ten of this method's conduction edges were within about 0.8 eV, as often high as low. MgO's was about 3 eV too low, and that of an oxide of Al and Ti 1.5 eV too high. So a change in the barrier for electrons between insulators was no better than predicting none.", "caveats": ["By our own rule, a cell is partly crystallised if its cations' strongest Bragg peak is over half a perfect crystal's. Glassy ones have 0.15 to 0.4 of it, and some lie between.", "The hybrid's gaps of these glasses can miss those of real films by about 2 eV either way. Silica's is 9.9 eV against a measured 8.9 (Afanas'ev and Stesmans, 2000), and MgO's barriers on GaN are 2.3 eV for holes and 0.1 for electrons, against a measured 1.2 and 2.8 (Supardan and colleagues, 2019)."], "quench_ps": 13.8, "partly_crystallised": false, "density_g_cm3": 2.823, "optical_permittivity_zz": 2.702, "gap_ev": {"r2scan": 4.082, "hse06": 5.11, "dielectric_dependent_pbe0": 6.989, "dielectric_dependent_pbe0_with_vibrations": 6.745}, "cations": {"Al": {"anions_around": 4.111, "median_bond_angstrom": 1.77}, "Ca": {"anions_around": 6.133, "median_bond_angstrom": 2.433}}, "largest_force_left_ev_angstrom": 0.057, "structure_from_learned_potential": {"lattice_angstrom": [[11.671, 0.0, 0.0], [0.0, 11.671, 0.0], [0.0, 0.0, 11.671]], "sites_fractional": [["Al", 0.728, 0.2805, 0.2904], ["O", 0.4918, 0.7634, 0.205], ["Al", 0.1291, 0.6831, 0.9003], ["O", 0.6171, 0.3901, 0.6398], ["O", 0.6358, 0.0243, 0.5516], ["O", 0.6856, 0.5423, 0.2679], ["O", 0.1325, 0.1221, 0.6035], ["Al", 0.7194, 0.5695, 0.1271], ["O", 0.5431, 0.1505, 0.9918], ["Al", 0.5376, 0.031, 0.0885], ["O", 0.327, 0.2641, 0.6763], ["Ca", 0.0129, 0.1397, 0.3791], ["O", 0.4137, 0.0341, 0.6116], ["O", 0.2776, 0.8602, 0.7444], ["Al", 0.2692, 0.4005, 0.338], ["O", 0.7588, 0.3816, 0.4004], ["O", 0.5811, 0.9041, 0.0071], ["O", 0.0843, 0.7359, 0.4025], ["O", 0.4608, 0.6656, 0.4166], ["O", 0.433, 0.1365, 0.4023], ["O", 0.724, 0.6069, 0.4732], ["O", 0.7845, 0.144, 0.3462], ["O", 0.8565, 0.6972, 0.3122], ["O", 0.1291, 0.3784, 0.8153], ["O", 0.6514, 0.4865, 0.022], ["Al", 0.4112, 0.9058, 0.6968], ["Ca", 0.1667, 0.1883, 0.7896], ["O", 0.7914, 0.2886, 0.1538], ["Al", 0.7705, 0.0663, 0.4836], ["Al", 0.5472, 0.4996, 0.7104], ["Ca", 0.94, 0.8421, 0.7832], ["Ca", 0.042, 0.5867, 0.2213], ["Al", 0.1437, 0.8384, 0.3033], ["O", 0.2444, 0.5669, 0.8771], ["Ca", 0.9159, 0.817, 0.4628], ["O", 0.3525, 0.0924, 0.8339], ["Al", 0.4159, 0.1547, 0.7155], ["Al", 0.449, 0.262, 0.3235], ["O", 0.911, 0.0272, 0.5229], ["O", 0.4319, 0.5432, 0.6242], ["Ca", 0.5673, 0.4781, 0.4174], ["Al", 0.6273, 0.038, 0.7018], ["Al", 0.6548, 0.9037, 0.8759], ["O", 0.0982, 0.6988, 0.7527], ["Al", 0.4187, 0.7884, 0.3329], ["O", 0.4607, 0.7731, 0.6534], ["O", 0.1917, 0.4482, 0.0889], ["O", 0.3853, 0.0401, 0.091], ["Al", 0.8135, 0.5512, 0.3559], ["O", 0.2813, 0.7867, 0.2825], ["Al", 0.914, 0.5075, 0.982], ["O", 0.0564, 0.8826, 0.6242], ["O", 0.4804, 0.4779, 0.8417], ["O", 0.8955, 0.1358, 0.9893], ["Al", 0.5112, 0.5209, 0.9817], ["Al", 0.148, 0.457, 0.9433], ["Al", 0.5634, 0.7686, 0.0767], ["Al", 0.7666, 0.6594, 0.8044], ["Al", 0.1684, 0.6226, 0.4564], ["Al", 0.7601, 0.013, 0.2607], ["O", 0.7591, 0.2074, 0.5795], ["O", 0.9668, 0.0634, 0.7679], ["Al", 0.6815, 0.2699, 0.6959], ["Al", 0.3155, 0.363, 0.0928], ["Al", 0.7677, 0.5784, 0.6093], ["O", 0.7395, 0.0162, 0.8078], ["O", 0.7493, 0.7903, 0.8698], ["O", 0.4201, 0.4684, 0.0868], ["O", 0.8704, 0.9705, 0.1663], ["O", 0.1295, 0.9876, 0.3194], ["O", 0.9656, 0.37, 0.0014], ["O", 0.1056, 0.9956, 0.0533], ["O", 0.628, 0.0297, 0.2018], ["O", 0.4839, 0.8946, 0.4099], ["O", 0.7622, 0.9284, 0.386], ["O", 0.8481, 0.4522, 0.6152], ["O", 0.1567, 0.317, 0.39], ["O", 0.544, 0.9345, 0.7749], ["Ca", 0.2709, 0.1981, 0.5079], ["Al", 0.0201, 0.0316, 0.6271], ["O", 0.488, 0.6727, 0.988], ["Ca", 0.3241, 0.6476, 0.1328], ["Ca", 0.2218, 0.0978, 0.178], ["Ca", 0.3738, 0.7025, 0.8374], ["O", 0.9565, 0.4899, 0.3588], ["O", 0.8699, 0.5684, 0.1097], ["Ca", 0.2919, 0.4452, 0.7235], ["Ca", 0.6714, 0.2922, 0.9976], ["O", 0.254, 0.7015, 0.558], ["O", 0.9657, 0.2892, 0.4941], ["O", 0.8419, 0.547, 0.8607], ["O", 0.3957, 0.3734, 0.4153], ["O", 0.2189, 0.543, 0.3315], ["O", 0.6579, 0.6014, 0.7177], ["O", 0.0474, 0.5704, 0.9576], ["O", 0.0144, 0.1763, 0.1745], ["O", 0.325, 0.2942, 0.2297], ["Al", 0.9734, 0.0515, 0.0952], ["Al", 0.4953, 0.0223, 0.4769], ["O", 0.2325, 0.7613, 0.9891], ["O", 0.016, 0.7957, 0.9492], ["Ca", 0.0005, 0.5193, 0.7186], ["O", 0.1104, 0.5087, 0.5426], ["Al", 0.173, 0.7926, 0.6605], ["O", 0.5657, 0.1734, 0.724], ["Al", 0.829, 0.3329, 0.5246], ["Al", 0.121, 0.8479, 0.0439], ["Al", 0.8501, 0.1245, 0.8422], ["Al", 0.9228, 0.2615, 0.0882], ["O", 0.2982, 0.25, 0.9977], ["O", 0.7668, 0.2498, 0.8198], ["O", 0.8538, 0.6884, 0.6758], ["O", 0.5815, 0.2965, 0.2764], ["O", 0.077, 0.7849, 0.1747], ["Al", 0.3915, 0.1367, 0.971], ["Ca", 0.6621, 0.7511, 0.3369], ["O", 0.6971, 0.7191, 0.1131], ["Al", 0.0454, 0.4058, 0.4481], ["Al", 0.409, 0.675, 0.5572], ["Ca", 0.8798, 0.7764, 0.1239]]}, "structure_after_r2scan": {"lattice_angstrom": [[11.866, 0.226, -0.065], [0.226, 11.421, -0.217], [-0.065, -0.217, 11.625]], "sites_fractional": [["Al", 0.7264, 0.285, 0.2883], ["O", 0.4863, 0.7409, 0.2027], ["Al", 0.1302, 0.6824, 0.8993], ["O", 0.6134, 0.3984, 0.6226], ["O", 0.6401, 0.0221, 0.5519], ["O", 0.6931, 0.5424, 0.2706], ["O", 0.1291, 0.1111, 0.608], ["Al", 0.7302, 0.5723, 0.1331], ["O", 0.5409, 0.1458, 0.9873], ["Al", 0.5331, 0.0324, 0.0891], ["O", 0.316, 0.2633, 0.662], ["Ca", 0.0036, 0.1344, 0.3734], ["O", 0.4153, 0.0359, 0.6031], ["O", 0.2653, 0.8744, 0.7517], ["Al", 0.2692, 0.3941, 0.3409], ["O", 0.7688, 0.3852, 0.3999], ["O", 0.5723, 0.8985, 0.0094], ["O", 0.0873, 0.7402, 0.4041], ["O", 0.4544, 0.6552, 0.43], ["O", 0.4375, 0.1283, 0.3974], ["O", 0.7257, 0.6148, 0.4787], ["O", 0.7848, 0.1471, 0.3431], ["O", 0.8602, 0.6922, 0.3177], ["O", 0.1305, 0.3797, 0.8043], ["O", 0.6606, 0.4915, 0.0285], ["Al", 0.3985, 0.9297, 0.7156], ["Ca", 0.171, 0.1893, 0.783], ["O", 0.7788, 0.2931, 0.1491], ["Al", 0.7689, 0.068, 0.4803], ["Al", 0.5494, 0.4978, 0.7207], ["Ca", 0.9365, 0.844, 0.7854], ["Ca", 0.0308, 0.6031, 0.2407], ["Al", 0.1502, 0.8435, 0.3104], ["O", 0.2514, 0.566, 0.8673], ["Ca", 0.914, 0.8144, 0.4634], ["O", 0.3652, 0.0832, 0.815], ["Al", 0.4184, 0.1654, 0.7015], ["Al", 0.4516, 0.2598, 0.3302], ["O", 0.9103, 0.0266, 0.5157], ["O", 0.425, 0.5609, 0.6632], ["Ca", 0.5713, 0.4772, 0.4176], ["Al", 0.6266, 0.0372, 0.7035], ["Al", 0.6513, 0.9079, 0.8821], ["O", 0.0976, 0.7009, 0.7533], ["Al", 0.4225, 0.7735, 0.3361], ["O", 0.4461, 0.7923, 0.659], ["O", 0.2065, 0.4549, 0.0785], ["O", 0.3828, 0.0425, 0.0827], ["Al", 0.8153, 0.5464, 0.3643], ["O", 0.2845, 0.7822, 0.2908], ["Al", 0.9243, 0.5053, 0.982], ["O", 0.0471, 0.8768, 0.6229], ["O", 0.5223, 0.4362, 0.851], ["O", 0.8867, 0.1338, 0.9878], ["Al", 0.5221, 0.5146, 0.9827], ["Al", 0.166, 0.4583, 0.9316], ["Al", 0.5602, 0.7613, 0.0777], ["Al", 0.7652, 0.6608, 0.8158], ["Al", 0.1691, 0.6222, 0.4597], ["Al", 0.7581, 0.0153, 0.2556], ["O", 0.76, 0.2105, 0.5716], ["O", 0.958, 0.0614, 0.7645], ["Al", 0.6771, 0.2763, 0.6855], ["Al", 0.3254, 0.3607, 0.0876], ["Al", 0.7612, 0.5823, 0.6159], ["O", 0.7375, 0.0152, 0.8103], ["O", 0.7528, 0.7947, 0.8888], ["O", 0.4311, 0.4607, 0.0821], ["O", 0.8704, 0.9726, 0.1631], ["O", 0.1467, 0.9984, 0.3288], ["O", 0.9635, 0.3625, 0.0015], ["O", 0.1041, 0.0004, 0.0561], ["O", 0.6258, 0.0345, 0.2001], ["O", 0.5001, 0.8825, 0.401], ["O", 0.7618, 0.9309, 0.3793], ["O", 0.8444, 0.453, 0.6206], ["O", 0.1619, 0.3061, 0.3877], ["O", 0.5453, 0.9409, 0.7789], ["Ca", 0.261, 0.1594, 0.4967], ["Al", 0.0138, 0.0297, 0.6256], ["O", 0.4917, 0.6676, 0.977], ["Ca", 0.3203, 0.6396, 0.1282], ["Ca", 0.2214, 0.1047, 0.1771], ["Ca", 0.3705, 0.7074, 0.8325], ["O", 0.9601, 0.4877, 0.3673], ["O", 0.8779, 0.5744, 0.109], ["Ca", 0.267, 0.4529, 0.686], ["Ca", 0.6609, 0.2963, 0.9811], ["O", 0.251, 0.6996, 0.5656], ["O", 0.9728, 0.2877, 0.4987], ["O", 0.8457, 0.5466, 0.8653], ["O", 0.3945, 0.3769, 0.4197], ["O", 0.2135, 0.538, 0.3341], ["O", 0.6555, 0.6045, 0.7282], ["O", 0.0531, 0.5648, 0.9466], ["O", 0.0017, 0.1802, 0.1777], ["O", 0.3315, 0.2926, 0.2258], ["Al", 0.9688, 0.0533, 0.0928], ["Al", 0.5028, 0.0135, 0.4743], ["O", 0.2288, 0.7597, 0.9931], ["O", 0.0141, 0.7966, 0.9539], ["Ca", 0.9938, 0.5205, 0.7241], ["O", 0.1171, 0.5059, 0.5457], ["Al", 0.1689, 0.797, 0.6664], ["O", 0.5647, 0.181, 0.7151], ["Al", 0.8355, 0.3326, 0.5246], ["Al", 0.1178, 0.8489, 0.0502], ["Al", 0.8441, 0.126, 0.8397], ["Al", 0.9103, 0.2643, 0.0882], ["O", 0.3007, 0.2508, 0.9823], ["O", 0.7607, 0.2526, 0.8108], ["O", 0.8468, 0.6905, 0.6869], ["O", 0.5816, 0.3014, 0.2934], ["O", 0.0765, 0.7943, 0.1821], ["Al", 0.3937, 0.1313, 0.9593], ["Ca", 0.6676, 0.7561, 0.3359], ["O", 0.6964, 0.7252, 0.1231], ["Al", 0.0518, 0.3999, 0.4495], ["Al", 0.4051, 0.6802, 0.5703], ["Ca", 0.8754, 0.7801, 0.1046]]}, "run_times": ["r²SCAN and HSE06 on the channel's crystal in our DFT code (8 atoms): 8 s on 16 vCPUs (Intel Xeon).", "melt and quench of the insulator on the channel with PET-MAD, 10 runs (293 atoms): 1,197 to 1,893 s each on 16 vCPUs (AMD EPYC).", "r²SCAN relaxation of the stack in our DFT code, 10 runs (389 atoms): 230 to 676 s each on 16 vCPUs (Intel Xeon).", "melt, quench and vibrations of the glass with PET-MAD, on its energy's gradient, 6 runs (120 atoms): 6,533 to 6,883 s each on 4 vCPUs (AMD EPYC).", "r²SCAN relaxation of the glass in our DFT code, 6 runs (120 atoms): 130 to 275 s each on 16 vCPUs (AMD EPYC, Intel Xeon).", "levels of the glass in our DFT code, once with HSE06 and twice with dielectric-dependent PBE0, 6 runs (120 atoms): 269 to 427 s each on 16 vCPUs (AMD EPYC, Intel Xeon)."]}